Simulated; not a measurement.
{"formula": "Ba3Fe2O5Br2", "space_group": "I2_13", "property": "lattice thermal conductivity", "of": {"temperature_K": 300}, "method": {"name": "harmonic phonons by finite displacements in r²SCAN+U", "program": "Our DFT code for the forces and phonopy 4.13 for the interpolation, with our own scripts for the force constants and sums", "known_error": "In our tests of r²SCAN, 11 of 136 crystals with a measured structure had an imaginary mode, and in 7 crystals whose lowest mode was at 20i to 73i cm⁻¹, VASP's lay within 9 cm⁻¹ of it."}, "notes": ["The remaining notes are on the crystal's structure and ground state.", "In our tests on oxides, the gap in r²SCAN with a U missed measured ones by 0.5 eV on average, and was about as often too wide as too narrow.", "r²SCAN+U can choose the wrong magnetic order, or give one to a crystal that really has none."], "caution": "Some of these results are doubtful; see the notes after them.", "values": {"conductivity_W_per_m_K": null}, "structure": {"cell": {"a": 10.095}, "sites": [["Ba", "12b", 0.4039, 0, 0.25], ["Fe", "8a", 0.095, 0.095, 0.095], ["O", "8a", 0.4896, 0.4896, 0.4896], ["O", "12b", 0.1367, 0, 0.25], ["Br", "8a", 0.3087, 0.3087, 0.3087]], "relaxed_in": "r²SCAN+U (U = 2.5 eV on Fe)", "starting_structure": "a measured one from the Crystallography Open Database"}, "ground_state": {"method": "r²SCAN+U", "program": "our DFT code", "energy_above_hull_meV_per_atom": 0, "magnetic_order": "antiferromagnetic"}, "notes_on_the_results": {"notes": ["No conductivity was calculated, since the Boltzmann equation needs every phonon to be real.", "There are imaginary modes at 1 of the 3 wavevectors that were calculated. The lowest calculated mode is 19i cm⁻¹ at H. It has 59% of its kinetic energy on Ba, 22% on Br and 16% on O. O moves furthest. So the crystal would probably distort at 0 K, unless zero-point motion prevents it. Heat can make such a structure stable, which harmonic phonons can't show."]}, "run_times": {"this_property": ["Our DFT code, r²SCAN+U single point, 58 runs (spin-polarised): from 21 s (48 atoms, 16 k-points) to 80 s (96 atoms, 8 k-points) on 16 vCPUs (AMD EPYC), summing to 51 min.", "Our DFT code, PBEsol+U single point, 2 runs (48 atoms, spin-polarised): 14 s (3×3×3 k-mesh) and 23 s (54 k-points) on 16 vCPUs (AMD EPYC).", "Our DFT code, PBEsol+U relaxation (48 atoms, 3×3×3 k-mesh, spin-polarised, 5 steps): 21 s on 16 vCPUs (AMD EPYC).", "Our DFT code, PBEsol+U single point with band energies, 2 runs (48 atoms, 54 k-points, spin-polarised): 28 s (bands at 2 k-points) and 57 s (bands at 18 k-points) on 16 vCPUs (AMD EPYC).", "Our DFT code, PBEsol+U DFPT permittivity and Born charges with their ground state (48 atoms, 3×3×3 k-mesh, further k-points of its own for the field's response, spin-polarised): 84 s on 16 vCPUs (AMD EPYC).", "phonopy, phonon spectrum and thermal properties from given force constants (24 atoms): 3 s on 4 vCPUs (AMD EPYC).", "phonopy, phonon density of states from given force constants (24 atoms): 2 s on 4 vCPUs (AMD EPYC).", "Together these used 15 vCPU-hours."]}}